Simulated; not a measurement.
{"formula": "CuGa2AsS2", "space_group": "I-4m2", "property": "point defect", "of": {"defect": "Cu vacancy"}, "method": {"name": "HSE06 supercell at one k-point, with the atoms held where r²SCAN left them after a search in PBEsol, and corrected for its size", "program": "VASP 6.6.1, with our DFT code for the band gap and the permittivities, and pydefect 0.10.1 for the correction"}, "notes": ["A shallow level's depth isn't the hybrid's own, since the model takes its mass and permittivity from the study in r²SCAN.", "The remaining notes are on the crystal's structure and ground state.", "r²SCAN puts Cu's and Ag's filled d levels too high, so such a compound's gap is typically 0.6 to 1.1 eV too narrow, and can close."], "caution": "Some of these results are doubtful; see the notes after them.", "structure": {"cell": {"a": 3.841, "c": 16.24}, "sites": [["Cu", "2a", 0, 0, 0], ["Ga", "4e", 0, 0, 0.3393], ["As", "2c", 0, 0.5, 0.25], ["S", "4f", 0, 0.5, 0.5782]], "relaxed_in": "r²SCAN", "starting_structure": "a calculated one, made by putting other elements into a structure from the Materials Project or the Crystallography Open Database and relaxing it with the learned potential PET-OMat"}, "values": {"host_band_gap_eV": 1.16, "stable_charges": [0, -1], "transition_levels": [{"charges": "0/-1", "above_valence_band_eV": 0.07, "below_conduction_band_eV": 1.09, "kind": "shallow acceptor"}]}, "ground_state": {"method": "r²SCAN", "program": "our DFT code", "energy_above_hull_meV_per_atom": 39, "magnetic_order": "none"}, "notes_on_the_results": {"notes": ["Charges from +1 to −1 were calculated, in a supercell of 54 atoms whose images lie 11.5 Å apart. There, at one mean-value k-point, away from Γ, VASP relaxed six defect structures with PBEsol, and then, with r²SCAN, the best at each charge that the defect held. A relaxation stops, often at its first step in the second functional, once it is predicted to gain under 4 meV more in the first or 8 meV in the second, and that gain is counted. One that runs out of steps may have up to 50 meV left. The size correction (after Kumagai and Oba) uses a static permittivity of 9.9 to 11.4 by axis, from our DFT code's perturbation theory with r²SCAN. That functional gives this crystal a direct gap of only 0.40 eV, so the permittivity is a rough one, from a coarse k-mesh that avoids the points of high symmetry.", "VASP then ran HSE06 on two of the defect's structures and on the perfect cell, with the atoms held. Those are the states that were stable in r²SCAN or might become so, and the hybrid hasn't tested any other charge. The valence-band top is the perfect cell's highest level, moved by r²SCAN's step from its k-point to the true top, and the gap of 1.2 eV is HSE06's by our DFT code.", "As the Fermi level rises through the gap, the defect's charge goes from 0 to −1. (0/−1) is shallow: no deeper state of its hole was found, and a hydrogen-like model with a calculated band mass of 0.64 free-electron masses binds it by roughly 0.073 eV. No positive state was found to be stable in the gap.", "Counting from the valence-band top, the study from r²SCAN's energies, in the same gap, has (0/−1) shallow, about 0.073 eV from the valence-band top by a hydrogen-like model.", "At a charge of −1, its 4 nearest S (at first 2.30 Å away) move about 0.05 Å inwards.", "In HSE06 some of the charge is in a band at a charge of 0, so that state is left out.", "These further numbers aren't settled. A state at a charge of 0 isn't counted, since some of the charge is in a band. If it is counted, then by HSE06's own states, at 0 and −1, (0/−1) lies 0.19 eV above the valence-band top. The energy of so spread a hole depends on the cell. At its one k-point, the perfect crystal's highest filled level lies 0.08 eV below the valence-band top, and the hole gains up to 0.12 eV by exchange with itself."], "on_the_method": {"known_error": "This sort of defect wasn't checked systematically, but donors' levels deeper than 0.1 eV were 0.3 eV from measured ones on average, and anion vacancies' 0.5 eV."}}, "run_times": {"this_property": ["Our DFT code, r²SCAN single point (6 atoms, 72 k-points): 6 s on 4 vCPUs (AMD EPYC).", "Our DFT code, HSE06 single point (6 atoms, 147 k-points): 26 s on 16 vCPUs (AMD EPYC).", "Our DFT code, r²SCAN single point with band energies (6 atoms, 144 k-points, bands at 4 k-points): 7 s on 4 vCPUs (AMD EPYC).", "Our DFT code, r²SCAN DFPT permittivity and Born charges with their ground state (6 atoms, 64 k-points): 2.8 min on 4 vCPUs (AMD EPYC).", "Our DFT code, r²SCAN DFPT Γ-point phonons with their ground state (6 atoms, 64 k-points): 12 min on 4 vCPUs (AMD EPYC).", "pydefect, finite-size charge corrections, 6 runs: 2 s each on 4 vCPUs (AMD EPYC), summing to 12 s.", "Its runs, timed or not, include those on the perfect crystal, and the semilocal search for the defect's structures."]}}